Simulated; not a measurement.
{"formula": "Sr3In2Sn2", "space_group": "Immm", "property": "optical response and colour of a metal", "method": {"name": "r²SCAN", "program": "dft", "known_error": "In our tests on 21 metals, its reflectance near 633 nm missed the measured one by 4 percentage points in the median, but by 19 to 28 in copper, TiN and AuAl₂, and in an earlier test by 38 in VN."}, "notes": ["The spectrum is that of independent particles, without local fields or spin–orbit coupling. The free electrons' damping isn't calculated, but taken as 0.1 eV. The transitions between bands are smeared by 0.1 eV, and their lifetimes, which would smooth peaks and dips, are left out.", "A reflectance is a flat surface's at normal incidence, and the colour is that of its mirror reflection in daylight. They and ε are means over polarisations. The film is free-standing and has that mean ε, and the sunlight is AM1.5G. The sphere is far smaller than the wavelength, and a value for a range is a mean over photon energy.", "The lowest plasmon is taken as the first energy at which ε₁ rises through zero with an ε₂ under 2, or under 5 if that zero is sharp. The strongest peak of energy loss can lie far higher. Over 8 eV ε₁ often grazes zero, so the plasmon can be many eV wide, and another zero could have counted. Its energy hasn't been tested against measurement."], "values": {"unscreened_plasma_energy_of_free_electrons_eV": 2.4, "least_unscreened_plasma_energy_over_polarisations_eV": 1.08, "polarisation_of_plasmon_and_onset": "along a", "lowest_plasmon_eV": 10.91, "interband_onset_eV": 0.54, "reflectance_percent": {"450 nm": 50, "550 nm": 48, "633 nm": 42, "650 nm": 42}, "permittivity_at_633_nm": {"ε1": 11, "ε2": 15}, "interband_ε2": {"0.5 eV": 5.2, "0.75 eV": 6.4, "1 eV": 12, "1.25 eV": 12, "1.5 eV": 13, "2 eV": 15, "3 eV": 12, "5 eV": 5.1}, "colour_CIELAB": {"L*": 74, "a*": -4, "b*": -3, "C*": 5}, "sunlight_absorbed_by_an_opaque_piece_percent": 56, "daylight_through_a_10_nm_film_percent": 23, "width_of_hyperbolic_range_eV": 0.51, "absorption_of_a_small_sphere_in_water_um2_per_um3": {"400 to 700 nm": 12, "700 to 1350 nm": 4.7}, "mean_interband_ε2_from_800_to_2500_nm": 10}, "structure": {"cell": {"a": 4.618, "b": 5.011, "c": 20.668}, "sites": [["Sr", "2a", 0, 0, 0], ["Sr", "4j", 0.5, 0, 0.1838], ["In", "4i", 0, 0, 0.4335], ["Sn", "4j", 0.5, 0, 0.3521]], "relaxed_in": "r²SCAN", "starting_structure": "a calculated one from the Alexandria database"}, "ground_state": {"method": "r²SCAN", "program": "dft", "energy_above_hull_meV_per_atom": 30, "magnetic_order": "none"}, "notes_on_the_results": {"notes": ["The free electrons' plasma energy is 2.40 eV (2.9 along a, 2.8 along b and 1.1 along c). The plasmon is given for light polarised along a, where the crystal conducts best. That polarisation's ε₁ first rises through zero at 0.63 eV, but with an ε₂ of 4.6 that is too damped to count as a plasmon. With such a loss a zero counts only if its width is under a fifth of its energy, and this one's width is 0.13 eV, which depends on the assumed damping. The lowest zero that is sharp, or has little loss, is the plasmon at 10.91 eV.", "Up to 8 eV, the mean ε₂ of the transitions between bands has a local peak of 22 at 2.3 eV. For light polarised along a, the ε₂ of the transitions between bands first reaches 1 at 0.54 eV. A clear window, in which it stays under 1 just above the plasmon, is looked for only where the plasmon lies under 5 eV.", "At 633 nm, by axis, ε is 15 + 19i along a, 7.1 + 6.3i along b and 11 + 19i along c. Depending on the polarisation, it reflects 48% along a, 29% along b and 48% along c, a contrast of 19 points.", "Between 0.5 and 5 eV, a small sphere of it in water absorbs with its most prominent peak at 0.89 eV, where its cross-section for each volume is 8.6 μm² per μm³ and ε is −2.5 + 3.9i for the polarisation that absorbs most. By 5 eV that cross-section has risen further, to 102. The sphere's plasmon needs ε₁ near −3.5 and a small ε₂.", "From 0.3 eV, the lowest energy that is looked at, to 0.81 eV the crystal is hyperbolic: ε₁ is negative for one polarisation and positive for another, and in both larger in size than ε₂. The loss matters least at 0.36 eV, where ε is −41 + 17i along a, −38 + 33i along b and 19 + 3.6i along c. Its upper end is set by the negative ε₁, and just beyond it ε is −4.7 + 4.8i along b."]}, "run_times": {"this_property": ["r²SCAN single point with independent-particle optics (7 atoms, 320 k-points, 160-point k-mesh for the optics, 122 bands, k·p interpolation between the k-points): 94 s on 4 vCPUs (AMD EPYC)."]}}